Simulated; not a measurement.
{"series": "The ions of Rh(SiH3)(CO)ₙ, in the gas", "what_changes": "the number of CO ligands, n", "about": "These values are gathered from the members' own records, and the series may have further members that aren't given here. A pair of members is compared in the methods that have both. The methods disagree on it if two put it in opposite orders, each by more than any stated margin, and it's otherwise too close to tell if one is within that margin. Signs are counted likewise. A percentage is null where the mean size is within the margin. Agreement between methods doesn't show that they're right.", "quantities": [{"quantity": "the vertical ionisation energy, in eV", "methods_and_checks": ["Single points in PySCF, in a triple-zeta basis with diffuse functions (quadruple zeta for CCSD(T)), on ωB97X-D3(BJ) structures, with a shared spin–orbit shift and, unless the value is vertical, zero-point energy. A member may never have been made. The check that follows covers only the members that are marked as within it. On 24 measured vertical ionisation energies of transition metals' compounds (d⁰ and d¹⁰ halides and oxides, metallocenes and two carbonyls), ωB97M-V is off by a mean of 0.22 eV (2.3%), which passes the limit of 5% that was set beforehand, as do its trends."], "members": [{"member": "Rh(SiH3)", "note": "In the reference determinant of CCSD(T), Rh(SiH3)⁺ at the neutral's structure is a mixture of spins (⟨S²⟩ is 1.04, against 0.75 for a pure doublet), which makes CCSD(T) and B2GP-PLYP-D3(BJ) less sure.", "ωB97M-V": 8.12, "PBE0-D3(BJ)": 8.36, "r²SCAN-D4": 8.47, "B2GP-PLYP-D3(BJ)": 8.41, "CCSD(T)": 8.36}, {"member": "Rh(SiH3)(CO)", "ωB97M-V": 8.06, "PBE0-D3(BJ)": 8.12, "r²SCAN-D4": 8.2, "B2GP-PLYP-D3(BJ)": 8.38, "CCSD(T)": 8.31}, {"member": "Rh(SiH3)(CO)2", "ωB97M-V": 8.04, "PBE0-D3(BJ)": 8.12, "r²SCAN-D4": 8.24, "B2GP-PLYP-D3(BJ)": 8.35, "CCSD(T)": 8.23}, {"member": "Rh(SiH3)(CO)3", "ωB97M-V": 8.52, "PBE0-D3(BJ)": 8.59, "r²SCAN-D4": 8.7, "B2GP-PLYP-D3(BJ)": 8.84, "CCSD(T)": 8.68}, {"member": "Rh(SiH3)(CO)4", "ωB97M-V": 8.87, "PBE0-D3(BJ)": 8.96, "r²SCAN-D4": 9.03, "B2GP-PLYP-D3(BJ)": 9.25}], "agreement": {"margin": 0.05, "all methods": {"on_each_member's_sign": {"agree": 5, "disagree": 0}, "on_each_pair's_order": {"agree": 8, "disagree": 0, "too_close_to_tell": 2}}, "PBE0-D3(BJ) against ωB97M-V": {"on_each_member's_sign": {"agree": 5, "disagree": 0}, "on_each_pair's_order": {"agree": 9, "disagree": 0, "too_close_to_tell": 1}, "mean_difference": 0.108, "mean_absolute_difference_as_percent_of_the_mean_size": 1.3, "mean_absolute_difference_in_changes_between_members_as_percent_of_their_mean_size": 17.9}, "r²SCAN-D4 against ωB97M-V": {"on_each_member's_sign": {"agree": 5, "disagree": 0}, "on_each_pair's_order": {"agree": 9, "disagree": 0, "too_close_to_tell": 1}, "mean_difference": 0.206, "mean_absolute_difference_as_percent_of_the_mean_size": 2.5, "mean_absolute_difference_in_changes_between_members_as_percent_of_their_mean_size": 21.7}, "B2GP-PLYP-D3(BJ) against ωB97M-V": {"on_each_member's_sign": {"agree": 5, "disagree": 0}, "on_each_pair's_order": {"agree": 8, "disagree": 0, "too_close_to_tell": 2}, "mean_difference": 0.324, "mean_absolute_difference_as_percent_of_the_mean_size": 3.9, "mean_absolute_difference_in_changes_between_members_as_percent_of_their_mean_size": 9.0}, "CCSD(T) against ωB97M-V": {"on_each_member's_sign": {"agree": 4, "disagree": 0}, "on_each_pair's_order": {"agree": 4, "disagree": 0, "too_close_to_tell": 2}, "mean_difference": 0.21, "mean_absolute_difference_as_percent_of_the_mean_size": 2.6, "mean_absolute_difference_in_changes_between_members_as_percent_of_their_mean_size": 21.3}}}, {"quantity": "the adiabatic ionisation energy, in eV", "methods_and_checks": ["Single points in PySCF, in a triple-zeta basis with diffuse functions (quadruple zeta for CCSD(T)), on ωB97X-D3(BJ) structures, with a shared spin–orbit shift and, unless the value is vertical, zero-point energy. A member may never have been made. Each ion has the lowest form that any start reached. Other isomers weren't searched for, and may lie lower. The check that follows covers only the members that are marked as within it. On 23 measured adiabatic ionisation energies of transition metals' compounds (small oxides, carbonyls, Cp compounds and three monofluorides), ωB97M-V is off by a mean of 0.22 eV (2.9%), which passes the limit of 5% that was set beforehand, as do its trends."], "members": [{"member": "Rh(SiH3)", "note": "Rh(SiH3)⁺ has 1 new Rh–H contact at a bonding distance (1.59 Å). So this value isn't comparable with an intact ion's.", "ωB97M-V": 7.19, "PBE0-D3(BJ)": 7.37, "r²SCAN-D4": 7.32, "B2GP-PLYP-D3(BJ)": 7.22, "CCSD(T)": 7.24}, {"member": "Rh(SiH3)(CO)", "ωB97M-V": 7.61, "PBE0-D3(BJ)": 7.78, "r²SCAN-D4": 7.91, "B2GP-PLYP-D3(BJ)": 8.02, "CCSD(T)": 7.89}, {"member": "Rh(SiH3)(CO)2", "ωB97M-V": 7.72, "PBE0-D3(BJ)": 7.88, "r²SCAN-D4": 8.04, "B2GP-PLYP-D3(BJ)": 8.1, "CCSD(T)": 7.97}, {"member": "Rh(SiH3)(CO)3", "ωB97M-V": 8.07, "PBE0-D3(BJ)": 8.21, "r²SCAN-D4": 8.28, "B2GP-PLYP-D3(BJ)": 8.31, "CCSD(T)": 8.19}, {"member": "Rh(SiH3)(CO)4", "ωB97M-V": 7.83, "PBE0-D3(BJ)": 8.01, "r²SCAN-D4": 8.17, "B2GP-PLYP-D3(BJ)": 8.31}], "agreement": {"margin": 0.05, "all methods": {"on_each_member's_sign": {"agree": 5, "disagree": 0}, "on_each_pair's_order": {"agree": 9, "disagree": 0, "too_close_to_tell": 1}}, "PBE0-D3(BJ) against ωB97M-V": {"on_each_member's_sign": {"agree": 5, "disagree": 0}, "on_each_pair's_order": {"agree": 10, "disagree": 0}, "mean_difference": 0.166, "mean_absolute_difference_as_percent_of_the_mean_size": 2.2, "mean_absolute_difference_in_changes_between_members_as_percent_of_their_mean_size": 5.1}, "r²SCAN-D4 against ωB97M-V": {"on_each_member's_sign": {"agree": 5, "disagree": 0}, "on_each_pair's_order": {"agree": 10, "disagree": 0}, "mean_difference": 0.26, "mean_absolute_difference_as_percent_of_the_mean_size": 3.4, "mean_absolute_difference_in_changes_between_members_as_percent_of_their_mean_size": 26.8}, "B2GP-PLYP-D3(BJ) against ωB97M-V": {"on_each_member's_sign": {"agree": 5, "disagree": 0}, "on_each_pair's_order": {"agree": 9, "disagree": 0, "too_close_to_tell": 1}, "mean_difference": 0.308, "mean_absolute_difference_as_percent_of_the_mean_size": 4.0, "mean_absolute_difference_in_changes_between_members_as_percent_of_their_mean_size": 54.0}, "CCSD(T) against ωB97M-V": {"on_each_member's_sign": {"agree": 4, "disagree": 0}, "on_each_pair's_order": {"agree": 6, "disagree": 0}, "mean_difference": 0.175, "mean_absolute_difference_as_percent_of_the_mean_size": 2.3, "mean_absolute_difference_in_changes_between_members_as_percent_of_their_mean_size": 29.8}}}, {"quantity": "the adiabatic electron affinity, in eV", "methods_and_checks": ["Single points in PySCF, in a triple-zeta basis with diffuse functions (quadruple zeta for CCSD(T)), on ωB97X-D3(BJ) structures, with a shared spin–orbit shift and, unless the value is vertical, zero-point energy. A member may never have been made. Each ion has the lowest form that any start reached. Other isomers weren't searched for, and may lie lower. The check that follows covers only the members that are marked as within it. On 36 measured adiabatic electron affinities of transition metals' compounds (mostly oxides and carbonyls, with only two halides), ωB97M-V is off by a mean of 0.20 eV (9.8%), which passes the limit of 12% that was set beforehand, as do its trends."], "members": [{"member": "Rh(SiH3)", "note": "In the reference determinant of B2GP-PLYP-D3(BJ), Rh(SiH3)⁻ is a mixture of spins (⟨S²⟩ is 1.18, against 0.75 for a pure doublet), which makes B2GP-PLYP-D3(BJ) less sure.", "ωB97M-V": 1.4, "PBE0-D3(BJ)": 1.35, "r²SCAN-D4": 1.46, "B2GP-PLYP-D3(BJ)": 1.31, "CCSD(T)": 1.58}, {"member": "Rh(SiH3)(CO)", "ωB97M-V": 1.46, "PBE0-D3(BJ)": 1.37, "r²SCAN-D4": 1.28, "B2GP-PLYP-D3(BJ)": 1.26, "CCSD(T)": 1.38}, {"member": "Rh(SiH3)(CO)2", "ωB97M-V": 1.5, "PBE0-D3(BJ)": 1.67, "r²SCAN-D4": 1.81, "B2GP-PLYP-D3(BJ)": 1.6, "CCSD(T)": 1.57}, {"member": "Rh(SiH3)(CO)3", "ωB97M-V": 1.47, "PBE0-D3(BJ)": 1.68, "r²SCAN-D4": 1.94, "B2GP-PLYP-D3(BJ)": 1.84, "CCSD(T)": 1.61}, {"member": "Rh(SiH3)(CO)4", "ωB97M-V": 0.84, "PBE0-D3(BJ)": 1.08, "r²SCAN-D4": 1.27, "B2GP-PLYP-D3(BJ)": 0.9}], "agreement": {"margin": 0.05, "all methods": {"on_each_member's_sign": {"agree": 5, "disagree": 0}, "on_each_pair's_order": {"agree": 3, "disagree": 1, "too_close_to_tell": 6}}, "PBE0-D3(BJ) against ωB97M-V": {"on_each_member's_sign": {"agree": 5, "disagree": 0}, "on_each_pair's_order": {"agree": 6, "disagree": 0, "too_close_to_tell": 4}, "mean_difference": 0.096, "mean_absolute_difference_as_percent_of_the_mean_size": 11.4, "mean_absolute_difference_in_changes_between_members_as_percent_of_their_mean_size": 66.2}, "r²SCAN-D4 against ωB97M-V": {"on_each_member's_sign": {"agree": 5, "disagree": 0}, "on_each_pair's_order": {"agree": 5, "disagree": 1, "too_close_to_tell": 4}, "mean_difference": 0.218, "mean_absolute_difference_as_percent_of_the_mean_size": 21.7, "mean_absolute_difference_in_changes_between_members_as_percent_of_their_mean_size": 120.1}, "B2GP-PLYP-D3(BJ) against ωB97M-V": {"on_each_member's_sign": {"agree": 5, "disagree": 0}, "on_each_pair's_order": {"agree": 6, "disagree": 0, "too_close_to_tell": 4}, "mean_difference": 0.048, "mean_absolute_difference_as_percent_of_the_mean_size": 12.3, "mean_absolute_difference_in_changes_between_members_as_percent_of_their_mean_size": 95.7}, "CCSD(T) against ωB97M-V": {"on_each_member's_sign": {"agree": 4, "disagree": 0}, "on_each_pair's_order": {"agree": 0, "disagree": 1, "too_close_to_tell": 5}, "mean_difference": 0.0775, "mean_absolute_difference_as_percent_of_the_mean_size": 8.1, "mean_absolute_difference_in_changes_between_members_as_percent_of_their_mean_size": 274.2}}}, {"quantity": "the peak of the total cross section for ionisation by electrons, in Å²", "methods_and_checks": ["The binary-encounter-Bethe (BEB) model, on PySCF's Hartree–Fock orbitals with its threshold moved to DFT's ionisation energy, or on G₀W₀'s levels from ωB97X-D3(BJ). Both have core potentials beyond Ne. On 1 measured peak cross section of a transition metal's compound, BEB on Hartree–Fock's levels is off by 0.30 Å² (2.0%), but that is too few to judge."], "members": [{"member": "Rh(SiH3)", "BEB on Hartree–Fock's levels": 10.3, "BEB on G₀W₀'s levels": 12.3}, {"member": "Rh(SiH3)(CO)", "BEB on Hartree–Fock's levels": 12.9, "BEB on G₀W₀'s levels": 14.9}, {"member": "Rh(SiH3)(CO)2", "BEB on Hartree–Fock's levels": 14.9, "BEB on G₀W₀'s levels": 17.5}, {"member": "Rh(SiH3)(CO)3", "BEB on Hartree–Fock's levels": 16.8, "BEB on G₀W₀'s levels": 19.6}, {"member": "Rh(SiH3)(CO)4", "BEB on Hartree–Fock's levels": 18.8, "BEB on G₀W₀'s levels": 21.8}], "agreement": {"BEB on G₀W₀'s levels against BEB on Hartree–Fock's levels": {"on_each_member's_sign": {"agree": 5, "disagree": 0}, "on_each_pair's_order": {"agree": 10, "disagree": 0}, "mean_difference": 2.48, "mean_absolute_difference_as_percent_of_the_mean_size": 16.8, "mean_absolute_difference_in_changes_between_members_as_percent_of_their_mean_size": 13.4}}}, {"quantity": "the mean static electronic polarisability, in Å³", "methods_and_checks": ["ωB97M-V without its VV10 term, in PySCF, with all electrons in x2c-TZVPPall and diffuse functions. The polarisability is the electronic part alone, from the dipole in small static fields. The check that follows covers only the members that are marked as within it. On 16 measured polarisabilities (of hydrides, halides, three metallocenes and OsO4), ωB97M-V is off by a mean of 0.31 Å³ (3.6%), which passes the limit of 6% that was set beforehand, as do its trends."], "members": [{"member": "Rh(SiH3)", "ωB97M-V": 10.7}, {"member": "Rh(SiH3)(CO)", "ωB97M-V": 11.7}, {"member": "Rh(SiH3)(CO)2", "ωB97M-V": 14.4}, {"member": "Rh(SiH3)(CO)3", "ωB97M-V": 16.6}, {"member": "Rh(SiH3)(CO)4", "ωB97M-V": 18.3}]}]}